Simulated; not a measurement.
{"what": "The least recoil energy that knocks SiF₂ off a surface, as in sputtering and in the ion step of plasma atomic layer etching", "surface": "bare Si(100), with buckled dimers (p(2×2)), then modified (added F: 12 in the cell, or 10.2 per nm²)", "kick": "It's given to the group SiF₂, led by its Si, along the outward normal. All its atoms get the same velocity, whereas a real collision usually hits one. Of a recoil of the Si alone, only 43% would be the motion of the group as a whole, so its threshold could be quite different.", "series": "Other records change the material, its ending, the modifier, its coverage, the kicked atoms or the angle.", "method": "Born–Oppenheimer molecular dynamics in plane-wave PAW DFT, with r²SCAN in VASP, a cutoff of 400 eV and no dipole correction. It has a shifted 2×2 mesh, Gaussian smearing of 0.08 eV, whose free energy it follows, and the PAW files F, H and Si.", "search": "The kicked atoms are given one common velocity, and the rest start still, at 0 K. Velocity Verlet moves them on VASP's forces, with no thermostat and a time step that keeps each move under about 0.1 Å. As bonds stretch, the electrons are solved again from spin-polarised starts, and a lower state is taken. A trial near the threshold then goes back to about where that state became the lower. The energy that it still gains is added to the outward motion of the kicked atoms and their ligands. A trial ends once the leading atom has turned back, or has come clear, with whatever it carries, by 2.5 Å more than the covalent radii's sum and at least 4 Å, or by 0.8 Å less once it's over the whole slab and pulled by under 0.2 eV/Å. One that does neither in 1.6 ps or 700 steps, or that nears the slab's next image, counts as not leaving. One that is clear counts as leaving if it has energy to spare. That is its kinetic energy along the normal, less the binding that remains and the numerical drift of the total energy, of which a hot molecule, or one with atoms that weren't kicked, is charged only its rise's share. The binding comes from the slab and the fragment calculated apart, each neutral and as it stands. Kicks are tried until one that takes it off and one that doesn't lie within 6%. That assumes that a stronger kick never does less, which can fail where the atom runs into others or can take them with it. Where that seemed likely, a weaker kick was tried too.", "limits": "This is one site and one direction, and counts only the first flight. What leaves is taken to be neutral, and the electrons stay in their lowest state that was found. Their total spin is free to change, which a real flight may be too quick for, and would then cost more. There are no vibrations, which would spread the threshold, and no spin–orbit coupling, which would lower it for a heavy open-shell atom. It isn't the ion energy at which sputtering begins, since an ion passes on only part of its energy, and that has to be turned outwards.", "check_against_measurements": "Three thresholds in r²SCAN were checked against electron-beam damage. A threshold's largest part is the energy to free an atom, which was checked by 24 elements' cohesive energies, without zero-point or spin–orbit terms. In r²SCAN those are a mean of 0.36 eV (6%) off, and the differences between elements 0.51 eV (25%), of which 94% have the right sign. The three thresholds meet the marks that were set beforehand, but those differences miss theirs, of 20%, so a comparison between elemental solids is rough. Si's own cohesive energy is 4.67 eV, 0.2% over its sublimation enthalpy at 298 K (CODATA, 1989). Its bonds to other elements weren't checked.", "slab": "F₁₂H₁₆Si₅₆, over 118 Å². The slab was cut from the bulk crystal, with 7 atomic layers and an H-capped back. The lowest 2 layers and their H are held. Of the surface before its modification: The p(2×2) buckling stands in for the real face's closely related c(4×2). The modified layer is the lowest, in r²SCAN+rVV10 in our DFT code, of those that learned potentials proposed after 10,404 trial structures. A plasma leaves a layer that is less ordered, and often thicker. Its lattice is r²SCAN+rVV10's, from our DFT code. Its free atoms were relaxed in r²SCAN in VASP, to a largest force of 0.03 eV/Å.", "threshold_in_r²SCAN": {"eV": 5.15, "between_eV": [5.131, 5.413], "found": "where the spare energy vanishes, by interpolation", "the_Si_leaves_just_above_it_as": "SiF₂", "ratio_to_the_frozen_removal_energy": 1.49}, "the_kicked_atoms": {"about": "In r²SCAN, before the kick. Bonds are judged by distance, up to 1.25 times the covalent radii's sum, but none is counted between a compound's cations, and only one for an H on a non-metal. Bader's charges scatter by about 0.1 e between like atoms, and divide a bond between the host's own atoms unreliably.", "kicked_mass_Da": 66.1, "depth_of_the_Si_under_the_highest_atom_Å": 1.49, "bonds_to_the_rest_Å": {"Si–Si": [2.34, 2.34]}, "bonds_within_the_group_Å": {"Si–F": [1.59, 1.61]}, "Bader_charges_e": {"the_kicked_Si": 1.54, "the_whole_group": -0.15, "mean_of_the_atoms_that_hold_it": {"Si": 0.0}}, "the_slab's_gap_on_these_k_points_eV": 1.54}, "frozen_removal_energy": {"about": "The energy to take the kicked atoms far away with every atom frozen, theirs and the slab's, as single points on the r²SCAN structure. The slab and the free atoms are each neutral, and each the lowest that a few starting spins led to. The other methods start from r²SCAN's electronic states, and only rVV10 has long-range dispersion. Nothing relaxes, so it's more than a desorption energy.", "eV": {"r²SCAN": 3.45, "r²SCAN+rVV10": 3.7, "PBEsol": 3.25, "RPBE": 2.56, "HSE06": 3.34}, "the_methods": "agree that it costs energy", "spread_eV": 1.14, "spread_%_of_r²SCAN's": 33.0, "moments_in_r²SCAN_μB": {"free SiF₂": 0, "the slab that is left": 0.0}}, "trials_in_r²SCAN": [{"kick_eV": 5.131, "outcome": "SiF₂ comes clear, but would fall back", "after_fs": 374, "steps_calculated": 127, "highest_rise_of_the_group's_centre_Å": 2.86, "binding_that_remains_eV": 0.07, "spare_eV": -0.02, "gained_by_changes_of_spin_state_eV": 0.04, "drift_of_the_total_energy_%_of_the_kick": 4.4}, {"kick_eV": 5.413, "outcome": "SiF₂ leaves", "after_fs": 264, "steps_calculated": 94, "highest_rise_of_the_group's_centre_Å": 3.74, "kinetic_energy_along_the_normal_eV": 0.44, "binding_that_remains_eV": 0.04, "spare_eV": 0.4, "gained_by_changes_of_spin_state_eV": 0.03, "drift_of_the_total_energy_%_of_the_kick": 0.3}], "the_slowest_flight_that_left": {"about": "In r²SCAN, after the kick of 5.413 eV. The rise, the kinetic energy and the pull are along the normal, for the centre of mass of the kicked atoms with any ligands that hung on them, less any that have broken away. Their moment is that within the PAW spheres, which hold only part of it.", "columns": ["fs", "rise_Å", "kinetic_energy_eV", "the_cell's_potential_energy_eV", "pull_back_eV_per_Å", "moment_μB"], "rows": [[14.33, 0.55, 4.49, 0.87, 2.83, 0.0], [28.68, 1.02, 2.99, 2.05, 3.27, 0.0], [48.59, 1.52, 1.39, 3.44, 3.17, 0.0], [87.82, 2.01, 0.22, 4.54, 0.85, 0.2], [149.93, 2.52, 0.32, 3.84, -0.2, 0.0], [198.97, 3.02, 0.4, 3.88, -0.13, 0.0], [244.73, 3.52, 0.43, 3.9, 0.03, 0.0]], "hardest_pull_eV_per_Å": 3.34, "at_a_rise_of_Å": 0.95, "as_SiF₂_comes_clear": {"angle_from_the_normal_deg": 14, "kinetic_energy_of_its_sideways_motion_eV": 0.03, "kinetic_energy_of_its_rotation_and_vibration_eV": 0.09, "kinetic_energy_of_the_slab_eV": 1.07, "largest_move_of_an_atom_of_the_slab_Å": 1.21}}, "tests_of_the_method": {"The frozen removal energy in r²SCAN on a Γ-centred 3×3 mesh": {"eV": 3.45, "difference_eV": 0.0, "difference_%": -0.1}, "The frozen removal energy in r²SCAN with harder or semicore PAW files at 600 eV": {"eV": 3.46, "difference_eV": 0.01, "difference_%": 0.4}}, "structure": {"about": "In Å, with atoms counted from 0.", "cell": [[10.872, 0.0, 0.0], [0.0, 10.872, 0.0], [0.0, 0.0, 24.5]], "symbols": ["Si", "Si", "Si", "Si", "Si", "Si", "Si", "Si", "Si", "Si", "Si", "Si", "Si", "Si", "Si", "Si", "H", "H", "H", "H", "H", "H", "H", "H", "H", "H", "H", "H", "H", "H", "H", "H", "Si", "Si", "Si", "Si", "Si", "Si", "Si", "Si", "Si", "Si", "Si", "Si", "Si", "Si", "Si", "Si", "Si", "Si", "Si", "Si", "F", "Si", "Si", "Si", "Si", "Si", "Si", "Si", "Si", "Si", "Si", "Si", "Si", "Si", "Si", "Si", "Si", "Si", "Si", "Si", "Si", "F", "F", "F", "F", "F", "F", "F", "F", "F", "F", "F"], "positions": [[5.436, 5.436, 2.928], [8.154, 8.154, 2.928], [5.436, 0.0, 2.928], [8.154, 2.718, 2.928], [0.0, 5.436, 2.928], [2.718, 8.154, 2.928], [0.0, 0.0, 2.928], [2.718, 2.718, 2.928], [9.513, 6.795, 4.287], [1.359, 9.513, 4.287], [9.513, 1.359, 4.287], [1.359, 4.077, 4.287], [4.077, 6.795, 4.287], [6.795, 9.513, 4.287], [4.077, 1.359, 4.287], [6.795, 4.077, 4.287], [4.622, 4.638, 2.007], [6.25, 6.233, 2.007], [7.356, 7.339, 2.007], [8.951, 8.968, 2.007], [4.644, 10.056, 2.0], [6.227, 0.815, 2.0], [7.338, 1.927, 2.0], [8.969, 3.509, 2.0], [0.791, 6.251, 2.0], [10.08, 4.62, 2.0], [3.533, 8.945, 2.0], [1.903, 7.362, 2.0], [0.814, 0.798, 2.007], [10.057, 10.074, 2.007], [1.92, 1.904, 2.007], [3.515, 3.532, 2.007], [8.156, 5.426, 5.642], [0.014, 8.148, 5.642], [8.151, 0.01, 5.643], [10.865, 2.736, 5.644], [1.359, 6.794, 7.031], [4.077, 9.515, 7.033], [1.38, 1.382, 6.966], [4.056, 4.053, 6.966], [-0.023, 5.459, 8.407], [2.718, 8.154, 8.404], [0.036, 0.035, 8.299], [2.717, 2.719, 8.362], [4.145, 6.789, 9.713], [6.849, 9.457, 9.732], [4.068, 1.367, 9.73], [6.789, 4.146, 9.714], [2.597, 5.603, 11.001], [5.957, 7.653, 10.936], [2.839, -0.169, 11.002], [5.607, 2.595, 11.0], [5.649, 7.925, 12.488], [13.604, -0.003, 5.644], [5.442, 2.7, 5.644], [13.575, -5.433, 5.644], [16.293, -2.711, 5.642], [6.795, 1.355, 7.033], [9.51, 4.08, 7.031], [6.776, -4.092, 6.965], [9.531, -1.344, 6.965], [5.456, -0.021, 8.411], [8.153, 2.718, 8.404], [5.4, -5.471, 8.299], [8.153, -2.718, 8.269], [9.518, 1.29, 9.713], [12.233, 4.073, 9.726], [9.457, -4.022, 9.731], [12.161, -1.353, 9.715], [8.652, -0.523, 10.935], [10.703, 2.838, 11.001], [7.655, -4.915, 10.937], [10.349, -2.22, 10.936], [3.918, -1.265, 11.469], [10.655, -2.493, 12.487], [5.026, 3.164, 12.366], [9.61, 3.908, 11.494], [8.38, -0.216, 12.487], [6.704, 1.514, 11.462], [7.926, -5.222, 12.488], [12.403, -4.179, 11.509], [2.266, 0.415, 12.363], [11.303, 2.252, 12.35], [3.191, 4.993, 12.342]], "held_atoms": [0, 1, 2, 3, 4, 5, 6, 7, 8, 9, 10, 11, 12, 13, 14, 15, 16, 17, 18, 19, 20, 21, 22, 23, 24, 25, 26, 27, 28, 29, 30, 31], "kicked_atoms": [50, 73, 81], "direction_of_the_kick": [0, 0, 1], "moves_of_over_0.2_Å_by_the_end_of_the_trial_at_5.413_eV": {"Si 46": [-0.28, -0.22, -0.24], "Si 47": [-0.08, -0.06, 0.18], "Si 50": [-1.0, -0.37, 4.22], "Si 51": [-0.28, -0.3, -0.15], "F 52": [-0.16, 0.2, -0.12], "Si 68": [0.23, 0.27, -0.16], "Si 70": [0.38, -0.29, 0.0], "Si 72": [0.25, 0.15, -0.17], "F 73": [-0.56, 0.74, 4.29], "F 74": [0.64, 0.42, -0.26], "F 75": [-0.49, -0.49, -0.2], "F 76": [0.62, -0.57, 0.59], "F 77": [0.19, -0.03, -0.12], "F 78": [-0.35, -0.4, -0.2], "F 81": [-0.47, 0.62, 2.5], "F 82": [0.75, -0.73, -0.61], "F 83": [0.16, -0.17, -0.14]}}, "run_times": ["r²SCAN relaxation in VASP (84 atoms): 698 s on 32 vCPUs (AMD EPYC).", "single point in VASP (r²SCAN), 8 runs (81 to 84 atoms): 52 to 1,515 s each on 32 vCPUs (AMD EPYC).", "single points of a free atom or molecule in VASP, in several spin states (r²SCAN), 4 runs (3 atoms): 36 to 111 s each on 16 vCPUs (AMD EPYC, Intel Xeon).", "a leg of a r²SCAN trajectory in VASP, 6 runs (84 atoms): 307 to 4,620 s each on 32 vCPUs (AMD EPYC, Intel Xeon).", "single points in VASP (r²SCAN, r²SCAN+rVV10, PBEsol, RPBE), 2 runs (81 to 84 atoms): 156 to 547 s each on 32 vCPUs (AMD EPYC).", "single points of a free atom or molecule in VASP, in several spin states (r²SCAN, r²SCAN+rVV10, PBEsol, RPBE) (3 atoms): 76 s on 16 vCPUs (AMD EPYC).", "r²SCAN single point in VASP, with Bader's charges by critic2 (84 atoms): 83 s on 32 vCPUs (AMD EPYC).", "single points in VASP (r²SCAN, HSE06), 2 runs (81 to 84 atoms): 1,033 to 1,800 s each on 32 vCPUs (AMD EPYC).", "single points of a free atom or molecule in VASP, in several spin states (r²SCAN, HSE06) (3 atoms): 56 s on 16 vCPUs (AMD EPYC)."]}